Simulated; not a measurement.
{"formula": "Ba3NiO4", "space_group": "R-3c", "property": "infrared spectrum", "method": {"name": "PBEsol+U (U = 6.2 eV on Ni), from the harmonic vibrations at Γ and the Born charges", "program": "dft", "known_error": "In our tests of r²SCAN on 200 measured infrared and Raman lines of 41 crystals, half of the frequencies were within 1.6% and nine in ten within 7%, soft ones worst, but no intensity was compared with a measurement; none of those tests was in PBEsol+U."}, "notes": ["By symmetry, the optical modes are 2A1g + 7Eg, seen in Raman spectra alone; 5A2u + 8Eu, seen in infrared spectra alone; and 3A1u + 5A2g, seen in neither.", "The lines are at their harmonic, transverse frequencies, and a negative one is imaginary. Stability away from Γ wasn't calculated. Only some are described one by one, mostly the strongest. Intensities are areas, averaged over directions and for a mole of the formula as it's written. A relative one has the largest as 100, and is null where symmetry forbids the line. Brackets give the direction of the field that is absorbed. Only the main shares of the kinetic energy are given. A line with no motion named may still stretch bonds.", "The remaining notes are on the crystal's structure and ground state.", "In our tests on oxides, the gap in r²SCAN with a U missed measured ones by 0.5 eV on average, and was about as often too wide as too narrow.", "r²SCAN+U can choose the wrong magnetic order, or give one to a crystal that really has none."], "caution": "Some of these results are doubtful; see the notes after them.", "values": {"infrared_active_lines": 13, "strongest_line_cm-1": null, "as_calculated_for_the_unstable_structure": {"strongest_line_cm-1": 220, "its_intensity_km_per_mol": 1353, "total_intensity_km_per_mol": 5190, "highest_polar_longitudinal_frequency_cm-1": 617, "lines": [{"frequency_cm-1": -428, "symmetry": "A2u (∥ c)", "relative_intensity": 53, "raman_active": false, "kinetic_energy": "O 56%, Ni 43%", "motion": "bends NiO₃ groups"}, {"frequency_cm-1": -383, "symmetry": "A2g", "relative_intensity": null, "raman_active": false, "kinetic_energy": "Ni 51%, O 48%", "motion": "bends NiO₃ groups"}, {"frequency_cm-1": 86, "symmetry": "A2u (∥ c)", "relative_intensity": 26, "raman_active": false, "kinetic_energy": "Ba 49%, Ni 27%, O 24%"}, {"frequency_cm-1": 128, "symmetry": "Eu (⊥ c)", "relative_intensity": 19, "raman_active": false, "kinetic_energy": "Ba 77%, Ni 15%"}, {"frequency_cm-1": 143, "symmetry": "Eu (⊥ c)", "relative_intensity": 26, "raman_active": false, "kinetic_energy": "O 74%, Ba 19%"}, {"frequency_cm-1": 152, "symmetry": "A2u (∥ c)", "relative_intensity": 33, "raman_active": false, "kinetic_energy": "O 89%"}, {"frequency_cm-1": 172, "symmetry": "Eu (⊥ c)", "relative_intensity": 28, "raman_active": false, "kinetic_energy": "O 47%, Ba 28%, Ni 25%"}, {"frequency_cm-1": 220, "symmetry": "Eu (⊥ c)", "relative_intensity": 100, "raman_active": false, "kinetic_energy": "O 86%"}, {"frequency_cm-1": 566, "symmetry": "Eu (⊥ c)", "relative_intensity": 88, "raman_active": false, "kinetic_energy": "O 77%, Ni 23%", "motion": "stretches Ni–O antisymmetrically"}, {"frequency_cm-1": 592, "symmetry": "A1u", "relative_intensity": null, "raman_active": false, "kinetic_energy": "O 100%", "motion": "stretches Ni–O symmetrically"}], "all_absorbing_lines_cm-1": [-428, 67, 86, 99, 128, 143, 152, 172, 191, 218, 220, 361, 566], "their_relative_intensities": [53, 1, 26, 2, 19, 26, 33, 28, 0, 0, 100, 7, 88]}}, "structure": {"cell": {"a": 7.843, "c": 16.62}, "sites": [["Ba", "18e", 0.416, 0, 0.25], ["Ni", "6a", 0, 0, 0.25], ["O", "6b", 0, 0, 0], ["O", "18e", 0.7673, 0, 0.25]], "relaxed_in": "r²SCAN+U (U = 2.4 eV on Ni)", "starting_structure": "a calculated one from the Materials Project"}, "ground_state": {"method": "r²SCAN+U", "program": "dft", "energy_above_hull_meV_per_atom": 43, "magnetic_order": "ferromagnetic", "kind_of_order_is_decided_in_this_method": false}, "notes_on_the_results": {"notes": ["Perturbation theory here doesn't take r²SCAN+U with spin, so the crystal was relaxed again in PBEsol+U, with a U of 6.2 eV on Ni. These results are for that crystal, and the structure that is given is the one from which it began. The new cell is 2.9% smaller, and its gap on the k-mesh is 1.95 eV.", "The second strongest line, at 566 cm⁻¹, is 88% as strong as the strongest, so a small error could make them change places. No line or strength counts as a value, since the structure is unstable.", "The Born charges, as means over directions and each element's atoms, are 2.78 for Ba, 1.55 for Ni and −2.47 for O.", "An imaginary frequency means that in PBEsol+U the crystal would distort along that vibration. Moving the atoms along the vibration at 428i cm⁻¹ would lower the space group to R3c.", "The remaining notes are on the crystal's structure and ground state.", "The magnetic order is undecided, since the lowest states are too close to rank with confidence.", "The gap depends on the order: in r²SCAN+U and on the same k-points, another state, with opposed spins and no net moment, has a gap that is 0.10 eV wider."]}, "run_times": {"this_property": ["PBEsol+U single point, 2 runs (16 atoms, spin-polarised): 10 s (50 k-points) and 31 s (175 k-points) on 4 vCPUs (AMD EPYC).", "PBEsol+U relaxation (16 atoms, 50 k-points, spin-polarised, 6 steps): 22 s on 16 vCPUs (AMD EPYC).", "PBEsol+U single point with band energies, 2 runs (16 atoms, 175 k-points, spin-polarised): 18 s (bands at 33 k-points) and 43 s (bands at 52 k-points) on 16 vCPUs.", "PBEsol+U DFPT Γ-point phonons, permittivity and Born charges with their ground state (16 atoms, 4×4×4 k-mesh, 4×4×4 k-mesh for the field's response in a reduced basis, spin-polarised): 17 min on 16 vCPUs (AMD EPYC).", "Together these used 4.9 vCPU-hours."]}}